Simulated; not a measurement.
{"formula": "Sc6RuZn3", "space_group": "P2_1/m", "property": "electric field gradients and quadrupole couplings", "method": {"name": "r²SCAN", "program": "dft", "known_error": "In our tests on 74 crystals, 83 quadrupole couplings of various elements lay typically 10% from the measured ones, and within 25% four times in five, though small ones can be far off."}, "notes": ["The gradients are for atoms at rest. Vzz is the tensor's principal value of largest size. A coupling is the size of eQVzz/h, for the isotope's tabulated quadrupole moment Q (Stone, IAEA, INDC(NDS)-0833, 2021). A site's number counts its element's sites in the structure's order."], "caution": "Some of these results are doubtful; see the notes after them.", "structure": {"cell": {"a": 8.228, "b": 4.738, "c": 10.433, "beta": 109.11}, "sites": [["Sc", "2e", 0.0252, 0.25, 0.4099], ["Sc", "2e", 0.2662, 0.25, 0.0031], ["Sc", "2e", 0.3751, 0.25, 0.3404], ["Sc", "2e", 0.3842, 0.25, 0.6374], ["Sc", "2e", 0.6523, 0.25, 0.1728], ["Sc", "2e", 0.8302, 0.25, 0.834], ["Ru", "2e", 0.5409, 0.25, 0.9015], ["Zn", "2e", 0.093, 0.25, 0.7201], ["Zn", "2e", 0.7314, 0.25, 0.5299], ["Zn", "2e", 0.9809, 0.25, 0.1322]], "relaxed_in": "r²SCAN", "starting_structure": "a calculated one from the Alexandria database"}, "values": {"sites": {"Sc1": {"Vzz_1e21_V_per_m2": 0.51, "asymmetry": 0.54, "Vzz_axis": "along b", "isotope": "45Sc", "quadrupole_coupling_size_MHz": 2.73, "highest_NQR_line_MHz": 0.568}, "Sc2": {"Vzz_1e21_V_per_m2": 1.1, "asymmetry": 0.82, "Vzz_axis": "towards a neighbouring Zn", "isotope": "45Sc", "quadrupole_coupling_size_MHz": 5.86, "highest_NQR_line_MHz": 1.17}, "Sc3": {"Vzz_1e21_V_per_m2": -1.3, "asymmetry": 0.9, "Vzz_axis": "towards a neighbouring Sc", "isotope": "45Sc", "quadrupole_coupling_size_MHz": 6.89, "highest_NQR_line_MHz": 1.35}, "Sc4": {"Vzz_1e21_V_per_m2": -2.55, "asymmetry": 0.09, "Vzz_axis": "at 13° to its shortest bond (to Ru)", "isotope": "45Sc", "quadrupole_coupling_size_MHz": 13.5, "highest_NQR_line_MHz": 2.9}, "Sc5": {"Vzz_1e21_V_per_m2": 1.16, "asymmetry": 0.34, "Vzz_axis": "at 25° to its shortest bond (to Ru)", "isotope": "45Sc", "quadrupole_coupling_size_MHz": 6.16, "highest_NQR_line_MHz": 1.3}, "Sc6": {"Vzz_1e21_V_per_m2": -2.76, "asymmetry": 0.03, "Vzz_axis": "along its bonds to Ru and Zn", "isotope": "45Sc", "quadrupole_coupling_size_MHz": 14.7, "highest_NQR_line_MHz": 3.14}, "Ru": {"Vzz_1e21_V_per_m2": 8.39, "asymmetry": 0.7, "isotope": "101Ru", "quadrupole_coupling_size_MHz": 93.4, "highest_NQR_line_MHz": 26.0}, "Zn1": {"Vzz_1e21_V_per_m2": 3.12, "asymmetry": 0.94, "isotope": "67Zn", "quadrupole_coupling_size_MHz": 9.19, "highest_NQR_line_MHz": 2.45}, "Zn2": {"Vzz_1e21_V_per_m2": -3.32, "asymmetry": 0.1, "isotope": "67Zn", "quadrupole_coupling_size_MHz": 9.8, "highest_NQR_line_MHz": 2.93}, "Zn3": {"Vzz_1e21_V_per_m2": -2.24, "asymmetry": 0.99, "isotope": "67Zn", "quadrupole_coupling_size_MHz": 6.62, "highest_NQR_line_MHz": 1.75}}}, "ground_state": {"method": "r²SCAN", "program": "dft", "energy_above_hull_meV_per_atom": 32, "magnetic_order": "none"}, "notes_on_the_results": {"notes": ["At Ru, Zn1, Zn2 and Zn3, a coarser mesh of k-points may change the gradient by up to a quarter, or by 0.04 × 10²¹ V/m² where it is small.", "Where the asymmetry is near 1, Vzz's sign and axis say little."]}, "run_times": {"this_property": ["r²SCAN single point with electric field gradients, 2 runs (20 atoms): 15 s (240 k-points) and 92 s (480 k-points) on 16 vCPUs."]}}